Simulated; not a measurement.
{"series": "Impurities in place of the oxide's cation in the middle of the oxide, in a stack of orthorhombic Hf₀.₅Zr₀.₅O₂ between TiN(111) electrodes with 5.6 more O per nm², by the element", "what_changes": "the element", "about": "These values are gathered from the members' own records, and the series may have further members that aren't given here. A pair of members is compared in the methods that have both. The methods disagree on it if two put it in opposite orders, each by more than any stated margin, and it's otherwise too close to tell if one is within that margin. Signs are counted likewise. A percentage is null where the mean size is within the margin. Agreement between methods doesn't show that they're right.", "quantities": [{"quantity": "the formation energy at the electrode's Fermi level, with atoms from their elements, in eV", "methods_and_checks": ["Plane-wave PAW DFT, with waves that fade out about a cutoff of 510 eV and end at 561, a shifted 2×2×1 k-mesh and 0.2 eV of Gaussian smearing, extrapolated to none. The meta-GGA r²SCAN relaxed all the atoms, and so did the screened hybrid HSE06 for a defect that was put over 3.5 Å into the oxide. The other values, with the meta-GGA LAK's and the GGA PBEsol's, are single points on r²SCAN's structures. Each functional's last run had a search for lower electronic states, and a free spin unless a note says otherwise. A hybrid gives the oxide the widest gap of these, and is the least suited to the metal. Against 10 measured barriers for electrons, in stacks with stoichiometric interfaces, HSE06 was 1.34 eV off on average (42% of their size), mostly too low. That failed our check, as it did no better between like cases than predicting no change. Against 8 measured barriers for electrons, in stacks with oxidised interfaces, HSE06 was 0.80 eV off on average (25% of their size), mostly too low. That failed our check, as it did no better between like cases than predicting no change. A defect's shift of the barrier had the measured sign in 9 of 9 cases in HSE06, as a median over sites, though 7 of those medians were under 0.1 eV. No formation energy or size of a shift was checked. The cell is neutral, so any charge on the defect comes from the electrodes, whose Fermi level sets it. Every value is for this cell's 6.3 × 10¹³ defects per cm², with no correction to a lone defect. Inside the oxide that density favours smaller charges, lowers a positive defect's levels and raises a negative one's. No value has vibrations or temperature. The oxide's first layer at interface 1 is polarised the other way, which makes a head-to-head wall about 5 Å in, with an extra O atom. The Zr atoms at the head-to-head wall can trap electrons, which then count in the charge state of a defect beside them. The site lies 7.7 Å from the electrode's outer plane at interface 1, in the orthorhombic Hf₀.₅Zr₀.₅O₂, where Hf234 had seven O."], "members": [{"member": "Al", "note": "Its charge state is −1 in HSE06, LAK and r²SCAN. In LAK and r²SCAN the oxide's inner atoms hold a little charge at the Fermi level, in the tails of the electrode's states or in states of their own. The clean oxide has filled states of its own in its gap, 1.1 eV under the Fermi level in r²SCAN. With a free spin HSE06 makes a false magnet of this electrode (0.19 μB on its average atom), so its values here have no spin.", "HSE06": 1.11, "LAK": 0.92, "r²SCAN": 1.1}, {"member": "La", "note": "Its charge state is −1 in HSE06 and r²SCAN and −2 in LAK. In LAK and r²SCAN the oxide's inner atoms hold a little charge at the Fermi level, in the tails of the electrode's states or in states of their own. In r²SCAN charge −2 is only 0.04 eV higher, and may well be the lower for a lone defect. The clean oxide has filled states of its own in its gap, 1.1 eV under the Fermi level in r²SCAN. With a free spin HSE06 makes a false magnet of this electrode (0.19 μB on its average atom), which its values here include. In HSE06 the spins of far atoms differ from the clean stack's, which adds noise to that energy.", "HSE06": 0.29, "LAK": 0.59, "r²SCAN": 0.4}, {"member": "Ti", "note": "Its charge state is −1 in HSE06. In LAK and r²SCAN the oxide's inner atoms hold a little charge at the Fermi level, in the tails of the electrode's states or in states of their own. The clean oxide has filled states of its own in its gap, 1.1 eV under the Fermi level in r²SCAN. With a free spin HSE06 makes a false magnet of this electrode (0.19 μB on its average atom), which its values here include. In HSE06 the spins of far atoms differ from the clean stack's, which adds noise to that energy.", "HSE06": 0.4, "LAK": 0.69, "r²SCAN": 0.92}], "agreement": {"margin": 0.05, "all methods": {"on_each_member's_sign": {"agree": 3, "disagree": 0}, "on_each_pair's_order": {"agree": 3, "disagree": 0}}, "LAK against HSE06": {"on_each_member's_sign": {"agree": 3, "disagree": 0}, "on_each_pair's_order": {"agree": 3, "disagree": 0}, "mean_difference": 0.133, "mean_absolute_difference_as_percent_of_the_mean_size": 43.3, "mean_absolute_difference_in_changes_between_members_as_percent_of_their_mean_size": 59.8}, "r²SCAN against HSE06": {"on_each_member's_sign": {"agree": 3, "disagree": 0}, "on_each_pair's_order": {"agree": 3, "disagree": 0}, "mean_difference": 0.207, "mean_absolute_difference_as_percent_of_the_mean_size": 35.6, "mean_absolute_difference_in_changes_between_members_as_percent_of_their_mean_size": 64.6}}}]}